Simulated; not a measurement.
{"formula": "Ru5ZnAl6", "space_group": "Immm", "property": "relaxed structure and formation energy", "method": {"name": "r²SCAN", "program": "dft", "known_error": "On alloys and other crystals with few anions or none in our tests, it missed measured formation enthalpies by 0.05 eV per atom and volumes by 1.5% on average. Its competing phases and elements may have used any of our builds. Put on one zero, their energies agreed within 0.13 meV per atom in nine of ten, but about one magnetic run in fifty ended in another state."}, "notes": ["A learned potential took the relaxation's first steps, and DFT finished it. No distortion of lower symmetry was looked for, except any that an order of spins or orbitals brings, so the crystal may be unstable against one.", "The hull is built from a list of measured and predicted phases of these elements, in the same method. Most of those were relaxed by a learned potential and then loosely by DFT, which in a few left the potential's cell as it was.", "In our tests the cohesive energies of 22 transition metals missed by 0.4 eV per atom on average, and a compound carries its elements' errors in proportion.", "The states at the Fermi level are averaged over about 0.1 eV.", "A label such as Ru1 counts that element's sites, in the structure's order.", "The formation energy is relative to hcp Ru, hcp Zn and fcc Al.", "Our list of phases has no other structure of this formula, so none was compared."], "structure": {"cell": {"a": 4.201, "b": 6.132, "c": 12.476}, "sites": [["Ru", "2a", 0, 0, 0], ["Ru", "4i", 0, 0, 0.3504], ["Ru", "4j", 0.5, 0, 0.1705], ["Zn", "2d", 0.5, 0, 0.5], ["Al", "4h", 0, 0.2786, 0.5], ["Al", "8l", 0, 0.2359, 0.1736]], "relaxed_in": "r²SCAN", "before_relaxation": {"source": "a calculated one from the Alexandria database", "space_group": "Immm", "cell": {"a": 4.235, "b": 6.184, "c": 12.575}, "sites": [["Ru", "2a", 0, 0, 0], ["Ru", "4i", 0, 0, 0.3504], ["Ru", "4j", 0.5, 0, 0.1704], ["Zn", "2d", 0.5, 0, 0.5], ["Al", "4h", 0, 0.2783, 0.5], ["Al", "8l", 0, 0.2359, 0.1739]]}}, "values": {"formation_energy_eV_per_atom": -0.708, "energy_above_hull_meV_per_atom": 0, "cohesive_energy_eV_per_atom": 5.25, "band_gap_eV": 0.0, "states_at_fermi_level_per_eV_per_atom": 0.22, "unenhanced_sommerfeld_coefficient_mJ_per_K2_per_mol_of_atoms": 0.52, "density_g_per_cm3": 7.57, "volume_Å3_per_atom": 13.39, "magnetic_order": "none", "dimensions_of_bonding": 3, "is_polar": false, "nearest_neighbours_Å": {"Ru–Al": 2.5, "Zn–Al": 2.7}, "neighbours": {"Ru1": "8 Al (4 at 2.50 and 4 at 2.60 Å), 4 Ru at 2.99 Å and 2 Zn at 3.07 Å", "Ru2": "8 Al (2 at 2.53, 2 at 2.64 and 4 at 2.67 Å), 2 Zn at 2.81 Å and 4 Ru (2 at 3.07 and 2 at 3.08 Å)", "Ru3": "8 Al (2 at 2.52, 2 at 2.53 and 4 at 2.55 Å) and 6 Ru (2 at 2.99, 2 at 3.07 and 2 at 3.08 Å)", "Zn": "8 Al (4 at 2.70 and 4 at 2.71 Å) and 6 Ru (4 at 2.81 and 2 at 3.07 Å)", "Al1": "6 Ru (2 at 2.50, 2 at 2.52 and 2 at 2.53 Å), 2 Zn at 2.71 Å and 5 Al (1 at 2.72 and 4 at 3.02 Å)", "Al2": "7 Ru at 2.53 to 2.67 Å, 1 Zn at 2.70 Å and 5 Al (2 at 2.84, 1 at 2.89 and 2 at 3.02 Å)"}, "lowest_mixture_of_other_formulas": [{"formula": "Ru2Al3", "space_group": "I4/mmm", "share_of_atoms": 0.486, "formation_energy_eV_per_atom": -0.766, "structure_is_from": "the Materials Project"}, {"formula": "RuAl", "space_group": "Pm-3m", "share_of_atoms": 0.417, "formation_energy_eV_per_atom": -0.712, "structure_is_from": "the Materials Project"}, {"formula": "RuZn6", "space_group": "Fm-3m", "share_of_atoms": 0.097, "formation_energy_eV_per_atom": -0.162, "structure_is_from": "OQMD"}], "energy_above_that_mixture_meV_per_atom": -23}, "notes_on_the_results": {"notes": ["The relaxed crystal is itself among the listed phases, one from Alexandria.", "No lower state came from starting with parallel spins."]}, "run_times": {"relaxation_and_ground_state": ["The learned potential PET-MAD, first guess at the structure, which DFT may not use (12 atoms): 13 s on 4 vCPUs (AMD EPYC).", "r²SCAN single point, 5 runs (12 atoms): from 14 s (72 k-points, spin-polarised) to 24 s (192 k-points, spin-polarised, light settings) on 4 vCPUs (AMD EPYC), summing to 89 s.", "r²SCAN relaxation (12 atoms, 243 k-points, 5 steps): 13 s on 16 vCPUs (AMD EPYC).", "r²SCAN single point with band energies (12 atoms, 320 k-points, bands at 210 k-points): 11 s on 16 vCPUs (AMD EPYC).", "Together these used 13 vCPU-minutes."]}}